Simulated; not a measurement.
{"formula": "CaMg2Al6O12", "space_group": "P-6", "property": "electric field gradients and quadrupole couplings", "method": {"name": "r²SCAN", "program": "dft", "known_error": "In our tests on 74 crystals, 83 quadrupole couplings of various elements lay typically 10% from the measured ones, and within 25% four times in five, though small ones can be far off."}, "notes": ["The gradients are for atoms at rest. Vzz is the tensor's principal value of largest size. A coupling is the size of eQVzz/h, for the isotope's tabulated quadrupole moment Q (Stone, IAEA, INDC(NDS)-0833, 2021). A site's number counts its element's sites in the structure's order.", "The remaining notes are on the crystal's structure and ground state.", "The gap in r²SCAN is typically 20 to 30% too narrow, by our tests."], "caution": "Some of these results are doubtful; see the notes after them.", "structure": {"cell": {"a": 8.752, "c": 2.8}, "sites": [["Ca", "1a", 0, 0, 0], ["Mg", "1c", "1/3", "2/3", 0], ["Mg", "1f", "2/3", "1/3", 0.5], ["Al", "3j", 0.0131, 0.3564, 0], ["Al", "3k", 0.3558, 0.3463, 0.5], ["O", "3j", 0.1088, 0.7982, 0], ["O", "3j", 0.5336, 0.4019, 0], ["O", "3k", 0.1297, 0.5303, 0.5], ["O", "3k", 0.2913, 0.1017, 0.5]], "relaxed_in": "r²SCAN", "starting_structure": "a calculated one from the Alexandria database"}, "values": {"sites": {"Ca": {"Vzz_1e21_V_per_m2": 9.38, "asymmetry": 0.0, "isotope": "43Ca", "quadrupole_coupling_size_MHz": 9.26, "highest_NQR_line_MHz": 1.98}, "Mg1": {"Vzz_1e21_V_per_m2": -1.6, "asymmetry": 0.0, "isotope": "25Mg", "quadrupole_coupling_size_MHz": 7.68, "highest_NQR_line_MHz": 2.3}, "Mg2": {"Vzz_1e21_V_per_m2": -1.79, "asymmetry": 0.0, "isotope": "25Mg", "quadrupole_coupling_size_MHz": 8.62, "highest_NQR_line_MHz": 2.59}, "Al1": {"Vzz_1e21_V_per_m2": 0.46, "asymmetry": 0.9, "Vzz_axis": "at right angles to c", "isotope": "27Al", "quadrupole_coupling_size_MHz": 1.62, "highest_NQR_line_MHz": 0.437}, "Al2": {"Vzz_1e21_V_per_m2": 0.55, "asymmetry": 0.39, "Vzz_axis": "at right angles to c", "isotope": "27Al", "quadrupole_coupling_size_MHz": 1.95, "highest_NQR_line_MHz": 0.57}, "O1": {"Vzz_1e21_V_per_m2": -2.44, "asymmetry": 0.86, "isotope": "17O", "quadrupole_coupling_size_MHz": 1.51, "highest_NQR_line_MHz": 0.409}, "O2": {"Vzz_1e21_V_per_m2": -3.19, "asymmetry": 0.2, "isotope": "17O", "quadrupole_coupling_size_MHz": 1.98, "highest_NQR_line_MHz": 0.589}, "O3": {"Vzz_1e21_V_per_m2": -2.66, "asymmetry": 0.38, "isotope": "17O", "quadrupole_coupling_size_MHz": 1.64, "highest_NQR_line_MHz": 0.48}, "O4": {"Vzz_1e21_V_per_m2": 1.41, "asymmetry": 0.54, "isotope": "17O", "quadrupole_coupling_size_MHz": 0.872, "highest_NQR_line_MHz": 0.249}}}, "ground_state": {"method": "r²SCAN", "program": "dft", "energy_above_hull_meV_per_atom": 65, "magnetic_order": "none"}, "notes_on_the_results": {"notes": ["By Löwdin's projections, Al1's p orbital along the axis of Vzz holds 0.45 electrons, and the two across it 0.43 each on average; Al2's p orbital along the axis of Vzz holds 0.45 electrons, and the two across it 0.43 each on average. These counts move charge from anions to cations, so they compare only between sites with like neighbours, and to about 0.03 electron. In our tests an imbalance of under 0.2 electron followed the gradient poorly.", "Where the asymmetry is near 1, Vzz's sign and axis say little."]}, "run_times": {"this_property": ["r²SCAN single point with electric field gradients (21 atoms, 325 k-points): 11 s on 4 vCPUs (AMD EPYC).", "r²SCAN single point (21 atoms, 325 k-points): 14 s on 4 vCPUs (AMD EPYC).", "Together these used 1.7 vCPU-minutes."]}}